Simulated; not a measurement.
{"formula": "MgPd2Si", "space_group": "Pnma", "property": "relaxed structure and formation energy", "method": {"name": "r²SCAN", "program": "dft", "known_error": "On alloys and other crystals with few anions or none in our tests, it missed measured formation enthalpies by 0.05 eV per atom and volumes by 1.5% on average. Its competing phases and elements may have used any of our builds. Put on one zero, their energies agreed within 0.13 meV per atom in nine of ten, but about one magnetic run in fifty ended in another state."}, "notes": ["The hull is built from a list of measured and predicted phases of these elements, in the same method. Most of those were relaxed by a learned potential and then loosely by DFT, which in a few left the potential's cell as it was.", "In our tests the cohesive energies of 22 transition metals missed by 0.4 eV per atom on average, and a compound carries its elements' errors in proportion.", "The states at the Fermi level are averaged over about 0.1 eV.", "The formation energy is relative to hcp Mg, fcc Pd (ferromagnetic in r²SCAN, unlike the real metal; the moments lower that metal by about 10 meV per Pd atom) and diamond Si."], "values": {"formation_energy_eV_per_atom": -0.671, "energy_above_hull_meV_per_atom": 15, "cohesive_energy_eV_per_atom": 4.32, "band_gap_eV": 0.0, "states_at_fermi_level_per_eV_per_atom": 0.37, "unenhanced_sommerfeld_coefficient_mJ_per_K2_per_mol_of_atoms": 0.87, "density_g_per_cm3": 7.05, "volume_Å3_per_atom": 15.63, "magnetic_order": "none", "dimensions_of_bonding": 3, "is_polar": false, "nearest_neighbours_Å": {"Pd–Si": 2.43, "Mg–Si": 2.72}, "neighbours": {"Mg": "3 Si (1 at 2.72, 1 at 2.75 and 1 at 2.82 Å) and 8 Pd at 2.77 to 3.04 Å", "Pd": "3 Si (1 at 2.43 and 2 at 2.45 Å), 4 Mg at 2.77 to 3.04 Å and 4 Pd (1 at 2.81, 1 at 2.86 and 2 at 2.94 Å)", "Si": "6 Pd (2 at 2.43 and 4 at 2.45 Å) and 3 Mg (1 at 2.72, 1 at 2.75 and 1 at 2.82 Å)"}, "shortest_distances_of_other_pairs_Å": {"Mg–Mg": 3.63, "Si–Si": 3.78}, "lowest_mixture_of_other_formulas": [{"formula": "Mg6Pd16Si7", "space_group": "Fm-3m", "share_of_atoms": 0.725, "formation_energy_eV_per_atom": -0.707, "structure_is_by_analogy": true}, {"formula": "Mg4Pd4Si3", "space_group": "C2/c", "share_of_atoms": 0.275, "formation_energy_eV_per_atom": -0.617, "structure_is_by_analogy": true}], "energy_above_that_mixture_meV_per_atom": 11}, "structure": {"cell": {"a": 6.696, "b": 6.992, "c": 5.34}, "sites": [["Mg", "4c", -0.0003, 0.25, 0.093], ["Pd", "8d", 0.1726, 0.5488, 0.3562], ["Si", "4c", 0.1193, 0.25, 0.5857]], "relaxed_in": "r²SCAN", "before_relaxation": {"source": "a calculated one from the Alexandria database", "space_group": "Pnma", "cell": {"a": 6.546, "b": 7.1, "c": 5.478}, "sites": [["Mg", "4c", 0.0077, 0.25, 0.0863], ["Pd", "8d", 0.1755, 0.5464, 0.3474], ["Si", "4c", 0.1163, 0.25, 0.5781]]}}, "notes_on_the_results": {"notes": ["DFT reaches this structure both by itself and after a learned potential has taken the relaxation's first steps. No distortion of lower symmetry was looked for, except any that an order of spins or orbitals brings, so the crystal may be unstable against one.", "The crystal lies 15 meV per atom above another structure of this formula, one from OQMD in space group Cmcm. That structure has a formation energy of −0.687 eV per atom and 15.3 Å³ per atom, and is listed with 8 atoms in its primitive cell. On its own mesh of k-points, that structure's gap is zero in r²SCAN.", "No lower state came from starting with parallel spins."]}, "run_times": {"relaxation_and_ground_state": ["The learned potential PET-MAD, first guess at the structure, which DFT may not use (16 atoms): 17 s on 4 vCPUs (AMD EPYC).", "r²SCAN single point, 3 runs (16 atoms): from 19 s (128 k-points, light settings) to 29 s (48 k-points, spin-polarised) on 4 vCPUs (Intel Xeon), summing to 77 s.", "r²SCAN single point, 3 runs (16 atoms): from 6 s (128 k-points, spin-polarised, light settings) to 11 s (350 k-points) on 16 vCPUs (AMD EPYC), summing to 26 s.", "r²SCAN relaxation, 2 runs (16 atoms): 9 s (72 k-points, 4 steps) and 16 s (160 k-points, 7 steps) on 16 vCPUs (Intel Xeon).", "r²SCAN single point with band energies (16 atoms, 180 k-points, bands at 180 k-points): 15 s on 16 vCPUs (AMD EPYC).", "Together these used 24 vCPU-minutes."]}}